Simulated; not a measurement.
{"step": "cyclo[C(CH2CH3)(O)CCHCHCHCH]* → cyclo[C(CH2CH3)(O)CCCHCHCH]* + H*", "face": "Mo(321)", "about": "Part of a network of reactions for the thermal atomic layer deposition of Mo on itself. The slab was cut from the crystal at rev-vdW-DF2's lattice (a = 3.149 Å), and is 8.2 Å thick, with its lowest 45% of atoms held. It has narrow (110) terraces, between close-packed steps. In rev-vdW-DF2's tests of this slab with Cl, CO and an adatom, a finer k-mesh than the energies' moved an energy of adsorption by up to 0.02 eV (0.9%), a wider cell (where the site was the same) by 0.010 eV (0.5%), and more held layers by 0.007 eV (0.4%), where the percentages are of those energies' mean size.", "method": "Plane-wave PAW DFT in our DFT code. rev-vdW-DF2 made the structures and vibrations, from starts that learned potentials proposed, and r²SCAN+rVV10, optB88-vdW and RPBE are single points on those structures. optB88-vdW is close kin to rev-vdW-DF2, so their agreement shows little, and RPBE has no dispersion, so it binds large fragments too weakly. A star marks what is adsorbed. Each fragment is alone in its cell on a clean face, where a film that grows is crowded and rough. Energies are electronic, with no zero-point energy unless they say so. The slab is Mo66, with its lowest 30 atoms held, in a cell of 1.11 nm² by 25 Å, with a dipole correction. Its k-mesh is 2×2 shifted for structures and 3×3 for energies, which are extrapolated from a Gaussian smearing of 0.2 eV. Each energy had a search for lower electronic states. rev-vdW-DF2's also tested for a magnet, and the other methods have spin only where it found one. Wavenumbers are with the slab held still, so by the reduced mass the stretch of a bond to one of its atoms is too low, by up to about half where that atom is much the lighter. Reactants and products are each at their lowest found, and apart, from runs that aren't among those timed here. Atoms count as bonded within 1.22 times the sum of their covalent radii plus 0.1 Å, and hollows of different stacking aren't told apart.", "search": "The learned potential PET-MAD began 18 scans and 40 guesses with the bonds half made, and refined the lowest, which it also tried at 24 other places. Another learned potential climbed from 32 copies of the lowest tops. DFT tried 4 of the lowest paths, and a lower one may exist. Moves between sites and conformers are taken to be faster than the step. One calculator jumped between all these structures, which is the likely cause of any warning on its trajectory's energy.", "known_errors": ["Against 15 barriers of small molecules on Ru, Rh, Ir and NiAl, derived from measurements (three are those of functionals that match molecular beams, one of them RPBE), the mean absolute error was 0.41 eV (46% of the mean size) in rev-vdW-DF2, 0.50 (55%) in r²SCAN+rVV10, 0.35 (39%) in optB88-vdW and 0.16 (18%) in RPBE. On average rev-vdW-DF2 put the 7 from the gas 0.56 eV (77%) too low, the 5 splittings on the surface 0.29 eV (31%) too low and the 3 recombinations 0.28 eV (22%) too high. In rev-vdW-DF2, 29 differences between them of over 0.2 eV (0.87 on average) were 58% off, and 86% had the right sign. So rev-vdW-DF2 missed our pass mark (0.2 eV and 25%, with differences under 50% off and 85% right in sign). RPBE met it. Trends between faces are barely tested. No measured case had a halogen, a precursor or a large ligand, or was on Mo or a silicide.", "A random 162 steps were searched again on PET-MAD alone, about three times as hard and from another seed. In rev-vdW-DF2 its top was over 0.1 eV lower (about 14% of a typical barrier) in 24, and that much higher in 11. Only 10 of the lower ones were converged saddles that lead to the products, and those were at most 0.5 eV lower.", "As a test of the program alone, VASP made r²SCAN+rVV10 single points on the same structures for 1099 steps of smaller fragments without spin. Its barriers differed from our DFT code's by a mean 0.004 eV (0.6% of their mean size), and by at most 0.03."], "outcome": "The top is a saddle that was converged on DFT's forces, with a negative curvature along its mode. DFT relaxations from its two sides gave the structures before and after it. Those could stop at 0.05 eV/Å, so either may be a shelf and no true minimum.", "top_above_the_reactants_eV": {"rev-vdW-DF2": 0.68, "r²SCAN+rVV10": 0.78, "optB88-vdW": 0.77, "RPBE": 0.78, "range": "0.10 eV, 13% of their mean size (0.10 eV without RPBE)"}, "reaction_energy_eV": {"rev-vdW-DF2": -0.73, "r²SCAN+rVV10": -0.81, "optB88-vdW": -0.69, "RPBE": -0.78, "range": "0.12 eV, 16% of their mean size (0.12 eV without RPBE)", "signs": "agree"}, "rates": {"about": "By transition-state theory, at kT/h over the highest in free energy of the top and the two sides, with no tunnelling, diffusion or count of equivalent paths. Where two fragments meet, a constant is per site, and is to be multiplied by both coverages. The adsorbate's atoms vibrate harmonically on a rigid slab, with imaginary modes and those under 50 cm⁻¹ raised to that, which understates the entropy of what is loosely bound.", "°C": [200, 300, 400], "forward": {"rev-vdW-DF2_zero_point_change_to_the_top_eV": -0.2, "rev-vdW-DF2_prefactor_over_the_top_at_300_°C_per_s": "1.4e+13", "log10_rate_constant_per_s": {"rev-vdW-DF2": [7.9, 8.9, 9.7], "r²SCAN+rVV10": [6.9, 8.0, 8.9], "optB88-vdW": [6.9, 8.1, 9.0], "RPBE": [6.9, 8.1, 8.9], "range": [1.0, 0.9, 0.8], "range_without_RPBE": [1.0, 0.9, 0.8]}}, "backward": {"rev-vdW-DF2_zero_point_change_to_the_top_eV": -0.05, "rev-vdW-DF2_prefactor_over_the_top_at_300_°C_per_s": "6.4e+12", "log10_rate_constant_per_s": {"rev-vdW-DF2": [-1.7, 0.9, 2.7], "r²SCAN+rVV10": [-3.7, -0.8, 1.3], "optB88-vdW": [-2.3, 0.4, 2.3], "RPBE": [-3.3, -0.4, 1.6], "range": [2.0, 1.7, 1.4], "range_without_RPBE": [2.0, 1.7, 1.4]}}}, "in_rev-vdW-DF2": {"apart": {"cyclo[C(CH2CH3)(O)CCHCHCHCH]*": "O to 3 Mo; C to 3 Mo; C to 2 Mo (×2); C to 1 Mo (×2)", "cyclo[C(CH2CH3)(O)CCCHCHCH]*": "C to 1 Mo (×2); O to 2 Mo; C to 4 Mo; C to 3 Mo; C to 2 Mo", "H*": "H to 2 Mo"}, "along_the_path": {"before": {"eV_against_the_top_on_the_structures_mesh": -0.35, "parting_C11–H12_Å": 1.11, "bonded": "C to 1 Mo (×3); O to 3 Mo; C to 3 Mo; C to 2 Mo (×2)"}, "top": {"eV_against_the_top_on_the_structures_mesh": 0.0, "parting_C11–H12_Å": 1.51, "bonded": "C to 1 Mo (×3); O to 3 Mo; C to 3 Mo (×2); H to 1 Mo; C to 2 Mo"}, "after": {"eV_against_the_top_on_the_structures_mesh": -0.7, "parting_C11–H12_Å": 3.31, "bonded": "C to 1 Mo (×3); O to 3 Mo; C to 3 Mo (×2); H to 3 Mo; C to 2 Mo"}}, "at_the_top": {"bonds_to_the_slab_Å": {"C8–Mo(s)": [2.68], "O9–Mo(s)": [2.11, 2.21, 2.36], "C10–Mo(s)": [2.18, 2.25, 2.3], "C11–Mo(s)": [2.23, 2.37, 2.64], "H12–Mo(s)": [1.87], "C13–Mo(s)": [2.19], "C15–Mo(s)": [2.45, 2.47], "C17–Mo(s)": [2.2]}, "own_bonds_Å": {"C1–C5": 1.53, "C5–C8": 1.53, "C8–O9": 1.51, "C8–C10": 1.53, "C10–C11": 1.4, "C11–C13": 1.45, "C13–C15": 1.48, "C8–C17": 1.51, "C15–C17": 1.48}, "bader_charge_e": -2.28, "bader_charges_e": {"C1": 0.03, "C5": 0.05, "C8": 0.39, "O9": -1.06, "C10": -0.57, "C11": -0.38, "C13": -0.19, "C15": -0.24, "C17": -0.23}, "work_function_eV": {"clean": 4.45, "with_it": 3.88}, "d_band_centre_of_the_bonded_atoms_when_clean_eV": -0.2, "largest_move_of_a_slab_atom_Å": 0.21, "wavenumbers_cm-1": "1071i 71 96 147 174 218 242 267 273 295 317 390 432 461 491 500 514 524 568 601 624 678 724 755 793 826 881 915 943 964 1030 1047 1070 1090 1136 1224 1247 1265 1298 1305 1335 1359 1404 1443 1449 1489 2873 2940 2944 2980 3004 3010 3036 3052", "structure_Å": "C1 0.00 0.00 3.36; H2 -0.60 -0.80 3.81; H3 0.53 0.51 4.18; H4 0.75 -0.47 2.71; C5 -0.85 1.00 2.58; H6 -0.21 1.82 2.21; H7 -1.62 1.46 3.23; C8 -1.59 0.40 1.38; O9 -0.57 -0.19 0.43; C10 -2.26 1.44 0.48; C11 -3.56 1.90 0.74; H12 -4.12 3.26 0.46; C13 -4.40 1.22 1.71; H14 -5.02 1.77 2.42; C15 -3.99 -0.17 1.99; H16 -4.55 -0.67 2.79; C17 -2.61 -0.66 1.76; H18 -2.26 -1.36 2.52; Mo(s) -0.47 1.56 -0.75; Mo(s) -1.46 -0.98 -1.43; Mo(s) 1.49 -0.38 -0.69; Mo(s) -3.45 0.92 -1.42; Mo(s) -2.54 3.42 -0.53; Mo(s) -5.49 0.21 0.10; Mo(s) -3.59 -1.71 0.10"}}, "run_times": ["a search for a fragment's poses with the learned potential PET-MAD (84 atoms): 1,316 s on 16 vCPUs (Intel Xeon).", "a search for a step's saddles with the learned potential PET-MAD (84 atoms): 531 s on 16 vCPUs (AMD EPYC).", "rev-vdW-DF2 search for a saddle and its ends in our DFT code, with the learned potential PET-MAD choosing the steps, 2 runs (84 atoms): 835 to 1,581 s each on 16 vCPUs (AMD EPYC, Intel Xeon).", "rev-vdW-DF2 relaxation of a slab in our DFT code (66 atoms): 29 s on 16 vCPUs (AMD EPYC).", "rev-vdW-DF2 single point on a slab in our DFT code, with a search for lower electronic states, 3 runs (66 to 84 atoms): 16 to 707 s each on 16 vCPUs (AMD EPYC, Intel Xeon).", "r²SCAN+rVV10 single point on a slab in our DFT code, with a search for lower electronic states, 2 runs (66 to 84 atoms): 117 to 177 s each on 16 vCPUs (AMD EPYC).", "optB88-vdW single point on a slab in our DFT code, with a search for lower electronic states, 2 runs (66 to 84 atoms): 36 to 65 s each on 16 vCPUs (AMD EPYC).", "RPBE single point on a slab in our DFT code, with a search for lower electronic states, 2 runs (66 to 84 atoms): 34 to 46 s each on 16 vCPUs (AMD EPYC).", "searches for saddles and their ends with a learned potential, and not DFT (84 atoms): 26 s on one shared H100.", "rev-vdW-DF2 force constants of an adsorbate by finite differences in our DFT code, 3 runs (84 atoms): 959 to 2,514 s each on 16 vCPUs (AMD EPYC, Intel Xeon)."]}